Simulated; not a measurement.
{"formula": "LuTaO4", "space_group": "I4_1/a", "property": "point defect", "of": {"defect": "Ta on Lu's site"}, "method": {"name": "r²SCAN supercell at one k-point, searched from several starting structures in PBEsol, relaxed in VASP, given its energies by single points in our DFT code, corrected for its size, and set against HSE06's band edges", "program": "VASP 6.6.1 for the supercells' structures, with our DFT code for their energies, our DFT code for the band edges and the permittivity, and pydefect 0.10.1 for the correction", "known_error": "This sort of defect wasn't checked systematically, but donors' levels deeper than 0.1 eV were 0.4 eV from measured ones on average, and anion vacancies' 0.6 eV; formation energies were 0.5 eV off for Schottky and Frenkel pairs, nearly all in halides, and a like calculation of neutral oxygen vacancies was 0.8 eV off. All those tests but the oxygen vacancies' had VASP's energies for the supercells, and not our DFT code's. The cells weren't relaxed again in our DFT code, which would usually change the energies only slightly. A capture's relaxation and emission peak are more sensitive to that."}, "notes": ["Charges from +2 to 0 were calculated, in a supercell of 60 atoms whose images lie 9.7 Å apart. There, at one mean-value k-point, away from Γ, VASP relaxed eleven defect structures with PBEsol, and then, with r²SCAN, the best at each charge that the defect held. A relaxation stops, often at its first step in the second functional, once it is predicted to gain under 4 meV more in the first or 8 meV in the second, and that gain is counted. One that runs out of steps may have up to 50 meV left. The size correction (after Kumagai and Oba) uses a static permittivity of 16 to 25 by axis.", "Each charge's spin was chosen at a k-point that splits degenerate levels, and in PBEsol unless another came close there, so a higher one may be the true one. Only the nearest neighbours are listed, so longer bonds may be left out. In such a compound of Ta, HSE06's gap may be too wide as well as too narrow, and the levels' depths err with it. The edges' error also passes into the formation energies of charged states, and of those with a shallow or localised carrier.", "The remaining notes are on the crystal's structure and ground state.", "In a wide-gap oxide of Ti, V, Nb, Ta, Mo or W, the gap in r²SCAN is typically 0 to 15% below the measured edge of absorption, by our tests."], "caution": "Some of these results are doubtful; see the notes after them.", "structure": {"origin_choice": 2, "cell": {"a": 5.134, "c": 10.794}, "sites": [["Lu", "4a", 0, 0.25, 0.125], ["Ta", "4b", 0, 0.25, 0.625], ["O", "16f", 0.1848, 0.0007, 0.2834]], "relaxed_in": "r²SCAN", "starting_structure": "a guess, made by putting other elements into another crystal's structure, and relaxing or resizing it with learned potentials"}, "values": {"host_band_gap_eV": 6.01, "stable_charges": [2, 1, 0], "further_charges_may_be_stable": true, "transition_levels": [{"charges": "+2/+1", "above_valence_band_eV": 4.45, "below_conduction_band_eV": 1.56}, {"charges": "+1/0", "above_valence_band_eV": 5.08, "below_conduction_band_eV": 0.93}], "formation_energy_with_fermi_level_at_valence_band_top_eV": {"+2": -7.39, "+1": -2.94, "0": 2.14}, "formation_energy_with_fermi_level_in_mid_gap_eV": -1.38, "growth_for_these_energies": {"favours_the_defect": "most", "chemical_potentials_from_elements_at_0_K_eV": {"Ta": -0.1, "Lu": -3.81}, "in_equilibrium_with": ["solid LuTa₃O₉ from the Materials Project", "solid Ta₄O₅ (structure by analogy)"]}, "opposite_growth": {"chemical_potentials_from_elements_at_0_K_eV": {"Ta": -8.67, "Lu": -8.0}, "in_equilibrium_with": ["O₂ gas at 1000 K and 1 bar", "solid Lu₂O₃ from the Materials Project"], "adds_to_formation_energy_eV": 4.38}, "unpaired_electrons": {"+2": 0, "+1": 1, "0": 2}, "capture_of_a_carrier": {"charge_before": 1, "captures": "hole", "zero_phonon_line_eV": 4.45, "relaxation_energy_eV": 0.81, "mean_phonon_energy_meV": 83, "huang_rhys_factor": 9.8, "classical_barrier_to_nonradiative_capture_eV": 4.09, "emission_peak_if_radiative_eV": 3.64, "emission_width_at_300_K_eV": 0.64}}, "ground_state": {"method": "r²SCAN", "program": "our DFT code", "energy_above_hull_meV_per_atom": 14, "magnetic_order": "none"}, "notes_on_the_results": {"notes": ["Aligned by the mean electrostatic potential, HSE06's valence-band top lies 0.73 eV below r²SCAN's, and its conduction-band bottom 0.43 eV above r²SCAN's, whose gap is 4.85 eV with the supercell's settings. These values leave out spin–orbit coupling, which narrows the ground state's gap by 0.05 eV. Unless it is said below, a deep level stays put while those edges move, so its depth changes by that edge's shift.", "The formation energies and levels are from single points in our DFT code with r²SCAN, at the same k-point, on the structures that VASP relaxed: the perfect cell's and the defect's at charges of +2, +1 and 0. The elements' energies are our DFT code's too, as the chemical potentials are. The structures, the spins, the orbitals that decide which states count and the relaxation that follows a capture are VASP's. So are r²SCAN's own gap and band edges above, and the energy by which the perfect crystal traps a carrier, which therefore compares only roughly with the energies here.", "At a charge of +2, it has 8 O at 2.01 to 2.28 Å, where Lu had 8 O at 2.29 to 2.34 Å. At a charge of +1, with one unpaired electron and 79% of the atoms' spin on one Ta, it has 8 O at 2.09 to 2.27 Å, where Lu had 8 O at 2.29 to 2.34 Å. At a charge of 0, with two unpaired electrons and 62% of the atoms' spin on one Ta, it has 8 O at 2.12 to 2.33 Å, where Lu had 8 O at 2.29 to 2.34 Å.", "At a charge of +1 the defect can capture a hole from the valence-band top, which frees 4.45 eV. The atoms then move, by 1.5 amu^½ Å in mass-weighted distance, and give 0.81 eV to phonons, so the emission peaks at 3.64 eV. Of that relaxation, 0.39 eV is the correction for the cell's size, mostly for the ions' polarisation beyond it. The motion and its forces are only those within the cell. By the forces that set off that motion, the phonons' mean energy is 83 meV, and so the Huang–Rhys factor is 9.8. That makes the band 0.61 eV wide at half its height in the cold, and 0.64 eV at 300 K. The two states' parabolas cross 4.1 eV up, which is the classical barrier to capture without light. Any error in HSE06's gap passes into these energies. Stiff modes rule the phonons' mean energy, so the Huang–Rhys factor is a lower bound. This isn't the light of a transition within Ta's own d or f shells, which wasn't calculated. The hole is taken from its band's edge, though by this method it first traps itself in this crystal, by 0.45 eV, which would lower the zero-phonon line by as much. In our tests in GaN, this method's emission peaks were 0.15 to 0.9 eV too low.", "Where Ta has a partly filled d or f shell, its levels are less sure, since r²SCAN misplaces such a shell. No run was made at a negative charge, since the search stops where PBEsol shows no level of the defect's own for more electrons, so such a state isn't ruled out.", "O₂ is taken as no richer than at 1000 K and 1 bar, and all else is at 0 K. With the Fermi level less than 3.70 eV above the valence-band top its energy is below zero, so it would form until it had pushed the Fermi level back.", "The remaining notes are on the crystal's structure and ground state.", "The crystal lies 14 meV per atom above another structure of this formula, one from the Materials Project in space group P2/c."]}, "run_times": {"this_property": ["Our DFT code, r²SCAN single point (12 atoms, 75 k-points): 9 s on 4 vCPUs (Intel Xeon).", "Our DFT code, HSE06 single point with band energies (12 atoms, 32 k-points, bands at 2 k-points): 15 s on 16 vCPUs (AMD EPYC).", "Our DFT code, r²SCAN single point with band energies (12 atoms, 128 k-points, bands at 4 k-points): 12 s on 4 vCPUs (Intel Xeon).", "Our DFT code, r²SCAN DFPT Γ-point phonons, permittivity and Born charges with their ground state (12 atoms, 75 k-points, further k-points of its own for the field's response): 17 s on 16 vCPUs (AMD EPYC).", "pydefect, finite-size charge corrections, 9 runs: 2 s each on 4 vCPUs (Intel Xeon), summing to 18 s.", "Our DFT code, r²SCAN single point, 4 runs (60 atoms, 1 k-point): from 21 s to 64 s (spin-polarised) on 4 vCPUs (Intel Xeon), summing to 3.0 min.", "Its runs, timed or not, include those on the perfect crystal, and any on an element, but not those behind its hull of competing phases."]}}